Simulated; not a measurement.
{"formula": "Rb2PuO4", "space_group": "I4/mmm", "property": "refractive index and optical absorption", "method": {"name": "r²SCAN by independent particles, moved to HSE06's gap, without excitons, local fields, phonons or spin–orbit coupling", "program": "dft", "known_error": "In our test on PbTe, whose gap spin–orbit coupling nearly closes, this method falsely made it a solar cell of 28% efficiency."}, "notes": ["Spin–orbit coupling, which is left out, splits a partly filled f shell, and may change the gap and this spectrum markedly.", "The onsets share the error of HSE06's gap. We have no test on such magnets, and in our tests on four magnetic dioxides of actinides HSE06 missed the measured gap by 0.3 eV on average.", "The remaining notes are on the crystal's structure and ground state.", "A partly filled 5f shell has several states in r²SCAN, and a calculation can end in one that is up to 0.1 eV per atom above the lowest, with another gap and another ranking of the magnetic orders.", "r²SCAN puts the filled 5f levels of plutonium too high and the empty ones too low, so the real gap may be much wider than r²SCAN's, as it was by 1.5 to 2 eV in our tests of three dioxides.", "The ground state's two gaps alone don't show whether spin–orbit coupling has inverted the bands.", "With spin–orbit coupling a gap in r²SCAN is usually too narrow, unless the bands are inverted, so it needn't be nearer the real one than the gap without.", "r²SCAN can choose the wrong magnetic order, or give one to a crystal that really has none."], "caution": "Some of these results are doubtful; see the notes after them.", "values": {"refractive_index_at_long_wavelengths": 1.92, "electronic_permittivity": 3.69, "refractive_index_at_589_nm": 1.98, "refractive_index_at_589_nm_by_polarisation": {"across c": 1.99, "along c": 1.96}, "birefringence_at_long_wavelengths": 0.002, "birefringence_at_589_nm": 0.036, "abbe_number": null, "onset_of_direct_absorption_at_1_per_μm_eV": 3.74, "onset_above_band_gap_eV": 1.23, "onset_of_direct_absorption_at_10_per_μm_eV": 3.79, "direct_absorption_at_589_nm_per_μm": 0, "efficiency_of_an_ideal_solar_cell_0.5_μm_thick_by_direct_absorption_percent": 0.4}, "structure": {"cell": {"a": 4.339, "c": 13.778}, "sites": [["Rb", "4e", 0, 0, 0.3496], ["Pu", "2a", 0, 0, 0], ["O", "4c", 0, 0.5, 0], ["O", "4e", 0, 0, 0.1366]], "relaxed_in": "r²SCAN", "starting_structure": "a calculated one from the Materials Project"}, "ground_state": {"method": "r²SCAN", "program": "dft", "energy_above_hull_meV_per_atom": 0, "magnetic_order": "antiferromagnetic"}, "notes_on_the_results": {"notes": ["Spin–orbit coupling takes much of r²SCAN's gap, so this spectrum, which lacks it, may be far from the real one.", "Every transition is moved up by 2.00 eV, which makes the least direct gap 2.73 eV, as in HSE06. The band gap in HSE06 is 2.51 eV, and without phonons nothing is absorbed between the two.", "The transition across r²SCAN's least direct gap is forbidden or nearly so: its Kane energy 2|p|²/m is under 0.01 eV. The first transition at that point whose mean Kane energy is 1 eV or more lies 2.91 eV higher.", "Direct absorption that is under 1 per μm, but can still matter in a thick piece, begins at the least direct gap of 2.73 eV.", "The polarisations' onsets lie close together: their spread, from where one reaches 1 per μm to where all do, is 0.08 eV.", "Up to 10 eV, the mean ε₂, smoothed by 0.1 eV, has 6 peaks, of which the lowest in energy and the most prominent are 2.7 at 4.5 eV, 3.4 at 6.6 eV, 2.8 at 7.5 eV and 3.3 at 9.4 eV.", "The mean index rises by 0.0514 from 656 to 486 nm, for an Abbe number of 19.1, which doesn't count, since the crystal absorbs at or near those wavelengths.", "Sunlight (AM1.5G) offers 6.1 mA/cm² above the band gap of 2.51 eV, of which a film 500 nm thick on a mirror, with no reflection at its front, absorbs 0.2 by direct transitions. With only the radiative loss of a perfect absorber with that gap, a film's efficiency would be 0.4%. That is as uncertain as the absorption near the edge.", "The shift exceeds the gap that it corrects, so the strength of the absorption near the edge is uncertain. Where that absorption is strong, the index is uncertain too, even at long wavelengths. In a magnet one shift for all transitions is crude, and those within an ion's own shell, which colour many such crystals, are missing. With Pu, spin–orbit coupling could lower the edge by anything from almost nothing to about 1.2 eV, and no value from this spectrum is corrected for that. If p, d or f levels of Pu form a band edge, spin–orbit coupling mixes them, which can brighten a weak or forbidden transition, though not one that parity forbids. r²SCAN misplaces the f levels of Pu, so the transitions from or to them are unreliable.", "The remaining notes are on the crystal's structure and ground state.", "The ground state's moments on plutonium are the spins alone, without the orbital moments that spin–orbit coupling brings. The real moments on plutonium, and their order, may be quite different, or they may vanish."]}, "run_times": {"this_property": ["HSE06 single point with band energies, 2 runs (14 atoms, 36 k-points, bands at 5 k-points, spin-polarised): 3.4 to 4.6 min each on 16 vCPUs (Intel Xeon).", "PBEsol+U single point, 2 runs (14 atoms, 3×3×3 k-mesh, spin-polarised): 15 to 18 s each on 4 vCPUs (Intel Xeon).", "PBEsol+U search for the lowest filling of the orbitals (14 atoms, 3×3×3 k-mesh, spin-polarised, light settings): 87 s on 4 vCPUs (Intel Xeon).", "r²SCAN single point with independent-particle optics, 2 runs (14 atoms, 400 k-points, spin-polarised): 32 s (1 k-point for the optics, 44 empty bands) and 20 min (76 empty bands, k·p interpolation between the k-points) on 16 vCPUs.", "Together these used 7.8 vCPU-hours."]}}